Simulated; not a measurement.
{"formula": "LaFe2GeN", "space_group": "Cmcm", "property": "band gap", "method": {"name": "HSE06, without phonons or spin–orbit coupling", "program": "dft", "known_error": "In our tests HSE06 left no gap in two magnets that are measured to have one of about 1 eV or more."}, "notes": ["The calculation keeps the crystal's symmetry, so it could miss a gap that needs orbitals or charges to order, or atoms to pair.", "The remaining notes are on the crystal's structure and ground state.", "r²SCAN can give a metal moments that are too large, or that the real one lacks, and can choose the wrong order."], "caution": "The crystal's structure or ground state is in some doubt; see the notes after the results.", "values": {"band_gap_eV": 0.0}, "structure": {"cell": {"a": 3.774, "b": 11.144, "c": 7.387}, "sites": [["La", "4c", 0, 0.4567, 0.25], ["Fe", "8f", 0, 0.166, 0.0516], ["Ge", "4c", 0, 0.7306, 0.25], ["N", "4a", 0, 0, 0]], "relaxed_in": "r²SCAN", "starting_structure": "a calculated one from the Alexandria database"}, "ground_state": {"method": "r²SCAN", "program": "dft", "energy_above_hull_meV_per_atom": 0, "band_gap_eV": 0.0, "magnetic_order": "antiferromagnetic"}, "notes_on_the_results": {"notes": ["The bands touch, cross or nearly do, so any gap is under 0.05 eV.", "The band edges aren't followed once the gap has closed, so how far the bands overlap or have crossed is unknown.", "The remaining notes are on the crystal's structure and ground state.", "The ground state's bands, in r²SCAN, touch or overlap only slightly, and that functional can close a real gap."]}, "run_times": {"this_property": ["HSE06 single point with band energies, 3 runs (20 atoms, 48 k-points, spin-polarised): from 1.8 min (bands at 7 k-points) to 2.0 min (bands at 6 k-points) on 16 vCPUs (AMD EPYC), summing to 5.8 min.", "HSE06 single point with band energies (20 atoms, 48 k-points, bands at 6 k-points, spin-polarised): 77 s on 32 vCPUs (AMD EPYC).", "PBEsol+U single point, 2 runs (20 atoms, 8 k-points, spin-polarised): 10 to 12 s each on 4 vCPUs (AMD EPYC).", "PBEsol+U search for the lowest filling of the orbitals (20 atoms, 8 k-points, spin-polarised, light settings): 1.9 min on 4 vCPUs (Intel Xeon).", "Together these used 2.4 vCPU-hours."]}}